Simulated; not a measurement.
{"formula": "Y2MgSe4", "space_group": "Fd-3m", "property": "point defect", "of": {"defect": "Se vacancy"}, "method": {"name": "HSE06 supercell at one k-point, with the atoms held where r²SCAN+rVV10 left them after a search in PBEsol, and corrected for its size", "program": "VASP 6.6.1, with our DFT code for the band gap and the permittivities, and pydefect 0.10.1 for the correction", "known_error": "Seven anion vacancies' levels were 0.5 eV from measured ones on average."}, "notes": ["Charges from +2 to 0 were calculated, in a supercell of 56 atoms whose images lie 11.6 Å apart. There, at one mean-value k-point, away from Γ, VASP relaxed seven defect structures with PBEsol, and then, with r²SCAN+rVV10, the best at each charge that the defect held. A relaxation stops, often at its first step in the second functional, once it is predicted to gain under 4 meV more in the first or 8 meV in the second, and that gain is counted. One that runs out of steps may have up to 50 meV left. The size correction (after Kumagai and Oba) uses a static permittivity of 12.1.", "Only the nearest neighbours are listed, so longer bonds may be left out.", "The remaining notes are on the crystal's structure and ground state.", "The gap in r²SCAN+rVV10 is typically 20 to 30% too narrow, by our tests."], "caution": "Some of these results are doubtful; see the notes after them.", "values": {"host_band_gap_eV": 2.17, "stable_charges": [2, 1, 0], "further_charges_may_be_stable": true, "transition_levels": [{"charges": "+2/+1", "above_valence_band_eV": 1.96, "below_conduction_band_eV": 0.21}, {"charges": "+1/0", "above_valence_band_eV": 2.1, "below_conduction_band_eV": 0.06}]}, "structure": {"origin_choice": 2, "cell": {"a": 11.588}, "sites": [["Y", "16c", 0, 0, 0], ["Mg", "8b", 0.375, 0.375, 0.375], ["Se", "32e", 0.2459, 0.2459, 0.2459]], "relaxed_in": "r²SCAN+rVV10", "starting_structure": "a calculated one from the Materials Project"}, "ground_state": {"method": "r²SCAN+rVV10", "program": "our DFT code", "energy_above_hull_meV_per_atom": 7, "magnetic_order": "none"}, "notes_on_the_results": {"notes": ["VASP then ran HSE06 on three of the defect's structures and on the perfect cell, with the atoms held. Those are the states that were stable in r²SCAN or might become so, and the hybrid hasn't tested any other charge. The valence-band top is the perfect cell's highest level, moved by r²SCAN's step from its k-point to the true top, and the gap of 2.2 eV is HSE06's by our DFT code.", "As the Fermi level rises through the gap, the defect's charge goes from +2 to +1, then 0. (+2/+1) lies 1.96 eV above the valence-band top and 0.21 eV below the conduction-band bottom. (+1/0) lies 2.10 eV above the valence-band top and 0.06 eV below the conduction-band bottom. No negative state was found to be stable in the gap.", "Counting from the valence-band top, the study from r²SCAN+rVV10's energies, in the same gap, has (+2/+1) at 1.78 eV; (+1/0) at 2.07 eV.", "At a charge of +2, one Mg atom nearby moves 1.7 Å away from the site, and then has 3 Se at 2.59 Å. At a charge of +1, with one unpaired electron and 86% of the atoms' spin on three Y, one Mg atom nearby moves 1.6 Å away from the site, and then has 3 Se at 2.57 Å. At a charge of 0, its nearest Mg (at first 2.59 Å away) moves about 0.7 Å inwards, and its 3 nearest Y (at first 2.85 Å away) move about 0.05 Å inwards.", "No run was made at a negative charge, since the search stops where PBEsol shows no level of the defect's own for more electrons, so such a state isn't ruled out.", "The charge +1 is stable by only 0.07 eV, which is within this method's error, so it may not be stable at all."]}, "run_times": {"this_property": ["Our DFT code, r²SCAN single point, 2 runs (14 atoms): 11 s (3×3×3 k-mesh) and 12 s (5×5×5 k-mesh) on 4 vCPUs (AMD EPYC).", "Our DFT code, r²SCAN single point with band energies, 3 runs (14 atoms): from 8 s (3×3×3 k-mesh, bands at 2 k-points) to 14 s (3×3×3 k-mesh, bands at 22 k-points) on 4 vCPUs (AMD EPYC), summing to 35 s.", "Our DFT code, HSE06 single point (14 atoms, 3×3×3 k-mesh): 29 s on 16 vCPUs (AMD EPYC).", "Our DFT code, r²SCAN DFPT Γ-point phonons, permittivity and Born charges with their ground state (14 atoms, 4×4×4 k-mesh, further k-points of its own for the field's response): 64 s on 16 vCPUs (AMD EPYC).", "pydefect, finite-size charge corrections, 8 runs: 2 to 3 s each on 4 vCPUs, summing to 18 s.", "Its runs, timed or not, include those on the perfect crystal, and the semilocal search for the defect's structures."]}}